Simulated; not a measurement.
{"formula": "Cr4GaC2As", "space_group": "P-6m2", "property": "magnetic ground state among collinear orders", "method": {"name": "r²SCAN", "program": "dft", "known_error": "On metals of V to Ni other than oxides and halides in our tests, it told rightly whether a magnet has a net moment or is an antiferromagnet in 82 of 96, made strong magnets' net moments 14% too large on average, and gave moments to 13 of 22 that have no magnetic order. Its competing phases and elements may have used any of our builds. Put on one zero, their energies agreed within 0.13 meV per atom in nine of ten, but about one magnetic run in fifty ended in another state."}, "notes": ["The moments are spins alone, and a site's is that within a sphere whose radius is about 0.4 of its atom's shortest bond.", "A label such as Cr1 counts that element's sites, in the structure's order.", "The polarisation is averaged over about 0.1 eV.", "Moments that are too large can reverse the polarisation's sign, as they do in iron.", "r²SCAN puts the magnetic metals Cr, Fe and Co too low in energy beside many of their compounds, so one that has been made can seem unstable, most of all where that element is among its competing phases.", "In our tests r²SCAN made most magnetic metals' net moments too large, a few by over half. A weak moment can be several times too large, and even a large one may not be real."], "caution": "Some of these results are doubtful; see the notes after them.", "values": {"magnetic_order": "ferrimagnetic", "kind_of_order_is_decided_in_this_method": true, "net_moment_μB_per_formula_unit": 0.08, "magnetisation_T": 0.009, "site_moments_μB": {"Cr1": 1.95, "Cr2": -1.91, "Ga": 0.1, "As": -0.13}, "spin_polarisation_at_fermi_level_percent": 70, "list_of_orders": [{"order": "the ground state's order (spins opposed in all of the Cr1–Cr2 pairs at 2.69 Å and none of the Cr1–Cr1 pairs at 3.66 Å)", "energy_meV_per_magnetic_atom": -146}, {"order": "spins opposed in all of the Cr1–Cr2 pairs at 2.69 Å and all of the Cr1–Cr1 pairs at 3.66 Å", "energy_meV_per_magnetic_atom": -84}, {"order": "spins opposed in 1/3 of the Cr1–Cr2 pairs at 2.69 Å and none of the Cr1–Cr1 pairs at 3.66 Å", "energy_meV_per_magnetic_atom": -24}, {"order": "parallel spins", "energy_meV_per_magnetic_atom": 0}]}, "structure": {"cell": {"a": 3.055, "c": 11.832}, "sites": [["Cr", "2g", 0, 0, 0.3455], ["Cr", "2h", "1/3", "2/3", 0.1742], ["Ga", "1a", 0, 0, 0], ["C", "2i", "2/3", "1/3", 0.2581], ["As", "1d", "1/3", "2/3", 0.5]], "relaxed_in": "r²SCAN", "starting_structure": "a calculated one from the Open Quantum Materials Database"}, "ground_state": {"method": "r²SCAN", "program": "dft", "energy_above_hull_meV_per_atom": 54}, "notes_on_the_results": {"notes": ["By their coarse meshes of k-points, the list's energies can be several meV off.", "Spins are opposed in all of the Cr1–Cr2 pairs at 2.69 Å and in none of the Cr1–Cr1 pairs at 3.05 Å.", "This is the lowest state found from 30 collinear starts. The list's distances and energies, per Cr, are from rougher runs with fewer k-points, on one structure close to the final one. With the two compared states relaxed and with the full k-points, this state lies 123 meV per Cr below parallel spins. The list leaves out further states, from +6.0 up."]}}